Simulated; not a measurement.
{"formula": "Ni4PtGa3", "space_group": "Pmma", "property": "plasma frequency and Fermi velocity", "method": {"name": "r²SCAN", "program": "The DFT code and BoltzTraP2 26.3.1", "known_error": "In our tests on 28 metals, its plasma frequencies missed the measured ones by 13% in the median and were mostly too high, most of all in the magnets Fe and FeSn, at 1.7 and 2.6 times the measured."}, "notes": ["BoltzTraP2 interpolated the bands from 1188 irreducible k-points. The sums over the Fermi surface are at 300 K, without spin–orbit coupling. The plasma frequency is Drude's, unscreened. All electrons are taken to have one mean free path λ, which isn't calculated. Correlations that make electrons heavier are left out."], "values": {"plasma_frequency_eV": 4.09, "rms_fermi_velocity_1e5_m_per_s": 3.75, "resistivity_times_mean_free_path_1e-16_ohm_m2": 11.9, "lowest_plasma_frequency_eV": 3.65, "highest_plasma_frequency_eV": 4.72, "resistivity_times_mean_free_path_along_best_axis_1e-16_ohm_m2": 9.18, "resistivity_times_mean_free_path_along_worst_axis_1e-16_ohm_m2": 15.1}, "structure": {"cell": {"a": 8.386, "b": 5.398, "c": 4.333}, "sites": [["Ni", "4g", 0, 0.2624, 0], ["Ni", "4k", 0.25, 0.2587, 0.3649], ["Pt", "2c", 0, 0, 0.5], ["Ga", "2d", 0, 0.5, 0.5], ["Ga", "2e", 0.25, 0, 0.8805], ["Ga", "2f", 0.25, 0.5, 0.8913]], "relaxed_in": "r²SCAN", "starting_structure": "a calculated one from the Alexandria database"}, "ground_state": {"method": "r²SCAN", "program": "dft", "energy_above_hull_meV_per_atom": 88, "magnetic_order": "none"}, "notes_on_the_results": {"notes": ["The plasma frequency is 4.72 eV along c, 3.81 along a and 3.65 along b, with a root mean square of 4.09. On their own k-mesh, these sums have 0.56 states per eV and atom at the Fermi level.", "The resistivity times λ is 9.18 × 10⁻¹⁶ Ω m² along c, 13.1 along a and 15.1 along b, with a harmonic mean of 11.9."]}, "run_times": {"this_property": ["r²SCAN single point with band energies, 8 runs (16 atoms, 240 k-points): from 24 s (bands at 80 k-points) to 69 s (bands at 320 k-points) on 16 vCPUs (Intel Xeon), summing to 6.0 min.", "BoltzTraP2, band interpolation and Boltzmann transport, 4 runs (16 atoms, 10 bands): from 6 s (80 irreducible k-points) to 12 s (1,188 irreducible k-points) on 4 vCPUs (AMD EPYC), summing to 30 s.", "Together these used 97 vCPU-minutes."]}}